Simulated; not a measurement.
{"formula": "CuGaO2", "space_group": "R-3m", "property": "a calculation that gave no result", "of": {"calculation": "a search for hops in a learned potential", "settings": {"ion": "Cu", "by": "vacancy"}}, "method": {"name": "a search for hops in a learned potential, for the crystal as relaxed in r²SCAN", "program": "UPET 0.3.1, and the DFT code"}, "notes": ["The remaining notes are on the crystal's structure and ground state.", "r²SCAN puts Cu's and Ag's filled d levels too high, so such a compound's gap is typically 0.8 to 1.5 eV too narrow, and can close."], "structure": {"cell": {"a": 2.966, "c": 17.148}, "sites": [["Cu", "3a", 0, 0, 0], ["Ga", "3b", 0, 0, 0.5], ["O", "6c", 0, 0, 0.1079]], "relaxed_in": "r²SCAN", "starting_structure": "a calculated one from the Materials Project"}, "ground_state": {"method": "r²SCAN", "program": "dft", "energy_above_hull_meV_per_atom": 0, "magnetic_order": "none"}, "notes_on_the_results": {"notes": ["No barrier is given for Cu by vacancies in all three directions, since the search in the learned potential failed to reach the saddle of a hop that may decide the barrier, and a second search, in PET-OMat, gave no sound path either. So DFT had no sound path to calculate. The search ran in the learned potential PET-MAD, in a supercell of 64 atoms that repeats every 8.9 Å, with the crystal's lattice held. The vacancy and its saddles were then relaxed again in a cell of 256 atoms (14.8 Å), whose energies are given. The potential has no notion of charge. Energies are counted from the vacancy's lowest form. The lowest hop is one of 2.97 Å along a, with its saddle at 0.88 eV. Of 2 candidate hops, 1 was followed to a saddle. Halfway along, and roughly relaxed by the potential in the smaller cell, one hop whose saddle wasn't reached lies at 3.36 eV (though its saddle is probably over 5.40). The search broke down there, so that is no result. Its band had its highest image at 5.40 eV when given up, which is no result either. The search was then repeated with PET-OMat as the potential. Halfway along, and roughly relaxed by the potential in the smaller cell, one hop whose saddle wasn't reached lies at 3.25 eV (though its saddle is probably over 4.33). The search broke down there, so that is no result. Its band had its highest image at 5.54 eV when given up, which is no result either. Every barrier, place, length and energy here, but the perfect crystal's, comes from structures that the learned potential relaxed and DFT didn't. Fixed settings of the search for hops, unless a run says otherwise: BFGS relaxes the defect's forms to 0.015 eV/Å or for 150 steps, whichever comes first. A band starts with 5 to 9 images between its ends, and has springs of 1 eV/Å² and the improved tangent. FIRE moves it to 0.3 eV/Å or for 25 steps, and then, with its top image climbing and looser limits for the others, to 0.04 eV/Å or for 80 steps. A band that passes a resting place is split there. A top image that hasn't settled is then moved on its own, by BFGS. A hop is given up if its ends relax to other places, if over 0.12 eV/Å is left on its top image, or if an atom jumps over 2.2 Å between images. In a larger cell BFGS relaxes each form and saddle to 0.01 eV/Å or for 110 steps, with a saddle kept from moving along its band. Any band still running 120 minutes into the search is stopped, and so is any relaxation at 180 minutes. In the supercell the potential has 0.87 eV for the saddle that limits its own easiest path, and on the same structures, with no atom moved, a second potential, PET-OMat, has 0.75 eV."]}, "run_times": {"this_calculation": ["The learned potential PET-MAD, relaxations and nudged elastic bands for a vacancy's hops (63 atoms, at least 1 path, minima and saddles relaxed again with 255 atoms): 4.7 min on 16 vCPUs (Intel Xeon).", "The learned potential PET-OMat, relaxations and nudged elastic bands for a vacancy's hops (63 atoms, at least 1 path, minima and saddles relaxed again with 255 atoms): 4.2 min on 16 vCPUs (AMD EPYC).", "Together these used 2.4 vCPU-hours."]}}